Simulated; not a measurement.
{"formula": "ZnInGaSeS3", "space_group": "P1", "property": "band gap", "method": {"name": "HSE06, without phonons or spin–orbit coupling, but for the values that name the coupling", "program": "dft", "known_error": "In our tests on 150 semiconductors to which it gave 1 to 4 eV, HSE06 missed the measured gap by 0.3 eV on average, and was up to about 1 eV too narrow in ionic ones."}, "structure": {"cell": {"a": 5.581, "b": 5.582, "c": 6.551, "alpha": 114.32, "beta": 114.32, "gamma": 90.82}, "sites": [["Zn", "1a", 0, 0, 0], ["In", "1a", 0.4949, 0.5093, 0.0043], ["Ga", "1a", 0.2546, 0.7648, 0.5099], ["Se", "1a", 0.8902, 0.3761, 0.2872], ["S", "1a", 0.1104, 0.1101, 0.7368], ["S", "1a", 0.367, 0.8976, 0.2684], ["S", "1a", 0.6203, 0.6408, 0.7368]], "relaxed_in": "r²SCAN", "starting_structure": "a calculated one from the Open Quantum Materials Database"}, "values": {"band_gap_eV": 2.75, "gap_type": "direct", "valence_top_at": "Γ", "conduction_bottom_at": "Γ", "least_direct_gap_eV": 2.75, "band_gap_with_spin_orbit_eV": 2.71}, "ground_state": {"method": "r²SCAN", "program": "dft", "energy_above_hull_meV_per_atom": 12, "band_gap_eV": 2.21, "magnetic_order": "none"}, "notes_on_the_results": {"notes": ["The gap with spin–orbit coupling is HSE06's, less the 0.04 eV that the coupling takes from the gap in r²SCAN on this structure."]}, "run_times": {"this_property": ["HSE06 single point with band energies (7 atoms, 4×4×4 k-mesh, bands at 1 k-point): 20 s on 16 vCPUs (AMD EPYC).", "r²SCAN+SOC single point with band energies (7 atoms, 4×4×4 k-mesh, with a search for the band edges over many further k-points): 28 s on 16 vCPUs (AMD EPYC).", "Together these used 13 vCPU-minutes.", "Of these, the runs added for a study of the band edges with spin–orbit coupling (methods run: r²SCAN+SOC) used 7.5 vCPU-minutes.", "A calculation may also rest on runs that weren't added for it."]}}